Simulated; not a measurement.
{"formula": "C12H14O2S", "space_group": "P-1", "property": "orbital make-up of the electronic states", "method": {"name": "r²SCAN+rVV10, with Löwdin's projections of the states", "program": "our DFT code", "known_error": "In our tests on 61 crystals, our DFT code and VASP agreed within 0.05 eV on a centre and 1 point on a share nine times in ten, but another choice of orbitals often changes a share by 10 to 60% of itself, and typically moves a centre by 0.1 eV, or by 0.3 for an early metal's d and 0.7 for a metal's p."}, "notes": ["Our DFT code projects the states on free atoms' orbitals, made orthogonal by Löwdin's method, and our own script averages over energy, so counts and shares are approximate.", "A shell's centre is the mean energy of the middle 80% of its filled states, over all its element's atoms, and its marks are the means around their 10% and 90% points. Its count includes its share of the bonds, so a formally empty shell has one too.", "What a shell has below the lowest energy that is counted, as in the 2s bands of N, O and F, is left out, so its count can be short.", "Energies are from the valence-band top, and states are counted down to −12 eV. A shell may have gaps between its marks, so its centre is a mean and needn't be a level. Weight in a distant band can pull a mark far out, and the centre too.", "The shares of the highest filled and the lowest empty state are means over any states that are degenerate with them. Those within 0.3 eV can differ, since a flatter band nearby can outweigh that state.", "The rest of the states lies in shells that aren't named, such as most elements' outer s, or in no orbital, as between the atoms.", "The remaining notes are on the crystal's structure and ground state.", "In a crystal of molecules, the gap in r²SCAN+rVV10 was typically 35 to 45% narrower than by G₀W₀ in our tests."], "values": {"filled_shells": {"C 2p": {"electrons_per_atom": 2.9, "centre_eV": -4.81, "lower_mark_eV": -8.9, "upper_mark_eV": -1.2}, "H 1s": {"electrons_per_atom": 0.7, "centre_eV": -5.31, "lower_mark_eV": -9.9, "upper_mark_eV": -2.8}, "O 2p": {"electrons_per_atom": 4.5, "centre_eV": -4.07, "lower_mark_eV": -8.6, "upper_mark_eV": -0.6}, "S 3p": {"electrons_per_atom": 2.8, "centre_eV": -4.94, "lower_mark_eV": -8.5, "upper_mark_eV": -0.7}}, "shares_within_0.3_eV_of_the_valence_band_top_percent": {"C 2p": 57, "O 2p": 25, "S 3p": 10, "H 1s": 3, "the rest": 6}, "shares_within_0.3_eV_of_the_conduction_band_bottom_percent": {"C 2p": 82, "H 1s": 5, "O 2p": 5, "S 3p": 2, "the rest": 6}, "shares_of_the_highest_filled_state_percent": {"C 2p": 89, "O 2p": 5, "H 1s": 4, "S 3p": 1, "the rest": 1}, "shares_of_the_lowest_empty_state_percent": {"C 2p": 79, "H 1s": 6, "O 2p": 5, "S 3p": 4, "the rest": 6}}, "structure": {"cell": {"a": 7.868, "b": 8.568, "c": 8.653, "alpha": 97.72, "beta": 108.37, "gamma": 106.48}, "sites": [["C", "2i", 0.0092, 0.295, -0.0013], ["C", "2i", 0.0202, 0.832, 0.7728], ["C", "2i", 0.0749, 0.2978, 0.1701], ["C", "2i", 0.1493, 0.8342, 0.1193], ["C", "2i", 0.1793, 0.9632, 0.8889], ["C", "2i", 0.1976, 0.5501, 0.4161], ["C", "2i", 0.2386, 0.9608, 0.0587], ["C", "2i", 0.2463, 0.4421, 0.2925], ["C", "2i", 0.3126, 0.1164, 0.884], ["C", "2i", 0.3098, 0.0449, 0.5671], ["C", "2i", 0.3991, 0.6477, 0.8794], ["C", "2i", 0.437, 0.1941, 0.0453], ["H", "2i", 0.0294, 0.1714, 0.3601], ["H", "2i", 0.085, 0.3957, 0.9555], ["H", "2i", 0.0865, 0.5969, 0.3506], ["H", "2i", 0.1467, 0.4776, 0.4971], ["H", "2i", 0.1951, 0.8358, 0.2515], ["H", "2i", 0.1696, 0.9462, 0.5201], ["H", "2i", 0.2667, 0.6716, 0.8222], ["H", "2i", 0.3121, 0.52, 0.2222], ["H", "2i", 0.3237, 0.6584, 0.4966], ["H", "2i", 0.3332, 0.0985, 0.4649], ["H", "2i", 0.3536, 0.3934, 0.3633], ["H", "2i", 0.3843, 0.5802, 0.9752], ["H", "2i", 0.4233, -0.0019, 0.6255], ["H", "2i", 0.4173, 0.5681, 0.7807], ["O", "2i", 0.131, 0.2422, 0.6476], ["O", "2i", 0.3949, 0.1013, 0.1535], ["S", "2i", 0.3174, 0.2144, 0.7196]], "relaxed_in": "r²SCAN+rVV10", "starting_structure": "a measured one from the Crystallography Open Database"}, "ground_state": {"method": "r²SCAN+rVV10", "program": "our DFT code", "energy_above_hull_meV_per_atom": 175, "magnetic_order": "none"}, "notes_on_the_results": {"notes": ["The remaining notes are on the crystal's structure and ground state.", "Its volume ends 6% smaller than in the measured structure from which it began. The calculation leaves out thermal and zero-point expansion."]}, "run_times": {"this_property": ["Our DFT code, r²SCAN+rVV10 single point with density of states (58 atoms, 4×4×4 k-mesh, 392-point k-mesh for the density of states): 1.8 min on 16 vCPUs (AMD EPYC)."]}}